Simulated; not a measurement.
{"formula": "La2Pd5Pt5", "space_group": "Pmmm", "property": "optical response and colour of a metal", "method": {"name": "r²SCAN", "program": "dft", "known_error": "In our tests on 21 metals, its reflectance near 633 nm missed the measured one by 4 percentage points in the median, but by 19 to 28 in copper, TiN and AuAl₂, and in an earlier test by 38 in VN."}, "notes": ["The spectrum is that of independent particles, without local fields or spin–orbit coupling. The free electrons' damping isn't calculated, but taken as 0.1 eV. The transitions between bands are smeared by 0.1 eV, and their lifetimes, which would smooth peaks and dips, are left out.", "A reflectance is a flat surface's at normal incidence, and the colour is that of its mirror reflection in daylight. They and ε are means over polarisations. The film is free-standing and has that mean ε, and the sunlight is AM1.5G. The sphere is far smaller than the wavelength, and a value for a range is a mean over photon energy.", "r²SCAN misplaces the f levels of La, so the transitions from or to them are unreliable.", "The lowest plasmon is taken as the first energy at which ε₁ rises through zero with an ε₂ under 2, or under 5 if that zero is sharp. The strongest peak of energy loss can lie far higher. Over 8 eV ε₁ often grazes zero, so the plasmon can be many eV wide, and another zero could have counted. Its energy hasn't been tested against measurement."], "structure": {"cell": {"a": 4.453, "b": 5.36, "c": 9.294}, "sites": [["La", "1a", 0, 0, 0], ["La", "1g", 0, 0.5, 0.5], ["Pd", "1d", 0.5, 0, 0.5], ["Pd", "2q", 0, 0, 0.3312], ["Pd", "2r", 0, 0.5, 0.1671], ["Pt", "1f", 0.5, 0.5, 0], ["Pt", "4v", 0.5, 0.2491, 0.2492]], "relaxed_in": "r²SCAN", "starting_structure": "a calculated one from the Alexandria database"}, "values": {"unscreened_plasma_energy_of_free_electrons_eV": 4.38, "least_unscreened_plasma_energy_over_polarisations_eV": 3.68, "polarisation_of_plasmon_and_onset": "along a", "lowest_plasmon_eV": 22.22, "interband_onset_eV": null, "reflectance_percent": {"450 nm": 59, "550 nm": 60, "633 nm": 62, "650 nm": 62}, "permittivity_at_633_nm": {"ε1": -6.7, "ε2": 26}, "interband_ε2": {"0.5 eV": 55, "0.75 eV": 24, "1 eV": 32, "1.25 eV": 34, "1.5 eV": 34, "2 eV": 24, "3 eV": 13, "5 eV": 7.9}, "plasmonic_quality_−ε1/ε2_at_633_nm": 0.26, "colour_CIELAB": {"L*": 82, "a*": 0, "b*": 2, "C*": 2}, "sunlight_absorbed_by_an_opaque_piece_percent": 37, "daylight_through_a_10_nm_film_percent": 20, "width_of_hyperbolic_range_eV": 0.0, "absorption_of_a_small_sphere_in_water_um2_per_um3": {"400 to 700 nm": 14, "700 to 1350 nm": 4.4}, "mean_interband_ε2_from_800_to_2500_nm": 32}, "ground_state": {"method": "r²SCAN", "program": "dft", "energy_above_hull_meV_per_atom": 0, "magnetic_order": "none"}, "notes_on_the_results": {"notes": ["The free electrons' plasma energy is 4.38 eV (4.9 along a, 4.4 along b and 3.7 along c). The plasmon is given for light polarised along a, where the crystal conducts best. That polarisation's ε₁ first rises through zero at 0.95 eV, but with an ε₂ of 17 that is too damped to count as a plasmon. The lowest zero that is sharp, or has little loss, is the plasmon at 22.22 eV.", "Up to 8 eV, the mean ε₂ of the transitions between bands has a local peak of 35 at 1.2 eV. For light polarised along a, the ε₂ of the transitions between bands is already over 1 at 0.3 eV, the lowest energy that is looked at, so no onset is given. A clear window, in which it stays under 1 just above the plasmon, is looked for only where the plasmon lies under 5 eV.", "At 633 nm, by axis, ε is −16 + 32i along a, −3.9 + 22i along b and −0.39 + 23i along c. Depending on the polarisation, it reflects 71% along a, 59% along b and 56% along c, a contrast of 14 points by the unrounded values.", "The absorption of a small sphere of it in water has no strong, clear peak between 0.5 and 5 eV, but rises to 66 μm² per μm³ by 5 eV. The sphere's plasmon needs ε₁ near −3.5 and a small ε₂.", "From 0.92 eV to 1.52 eV, ε₁ is negative for one polarisation and positive for another, and that is the widest of several such stretches. But to count as hyperbolic it has to be larger in size than ε₂ in both, and no such range is 0.05 eV wide. Within that stretch it comes nearest at 1.24 eV, where ε is 17 + 37i along a, −12 + 33i along b and −2.1 + 36i along c."]}, "run_times": {"this_property": ["r²SCAN single point with independent-particle optics (12 atoms, 280 k-points, 140-point k-mesh for the optics, 241 bands, k·p interpolation between the k-points): 4.2 min on 4 vCPUs (AMD EPYC)."]}}